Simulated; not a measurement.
{"formula": "KGaH2", "space_group": "Cmcm", "property": "infrared spectrum", "method": {"name": "r²SCAN, from the harmonic vibrations at Γ and the Born charges", "program": "dft", "known_error": "In our tests of r²SCAN on 200 measured infrared and Raman lines of 41 crystals, half of the frequencies were within 1.6% and nine in ten within 7%, soft ones worst, but no intensity was compared with a measurement."}, "notes": ["By symmetry, the optical modes are 4Ag + 4B1g + B2g + 3B3g, seen in Raman spectra alone; 2B1u + 3B2u + 3B3u, seen in infrared spectra alone; and Au, seen in neither.", "Only a few kinds of bond are examined in naming a mode's motion, so it may also stretch others.", "The lines are at their harmonic, transverse frequencies. Stability away from Γ wasn't calculated. Intensities are areas, averaged over directions and for a mole of the formula as it's written. A relative one has the largest as 100, and is null where symmetry forbids the line. Brackets give the direction of the field that is absorbed. Only the main shares of the kinetic energy are given.", "The remaining notes are on the crystal's structure and ground state.", "The gap in r²SCAN is typically 20 to 30% too narrow, by our tests."], "values": {"infrared_active_lines": 8, "strongest_line_cm-1": 1540, "its_intensity_km_per_mol": 1562, "total_intensity_km_per_mol": 4144, "highest_polar_longitudinal_frequency_cm-1": 1653, "lines": [{"frequency_cm-1": 87, "symmetry": "B3u (∥ a)", "relative_intensity": 2, "raman_active": false, "kinetic_energy": "K 59%, Ga 35%"}, {"frequency_cm-1": 99, "symmetry": "B1u (∥ c)", "relative_intensity": 0, "raman_active": false, "kinetic_energy": "K 63%, Ga 37%"}, {"frequency_cm-1": 100, "symmetry": "B1g", "relative_intensity": null, "raman_active": true, "kinetic_energy": "K 76%, Ga 21%"}, {"frequency_cm-1": 102, "symmetry": "B2u (∥ b)", "relative_intensity": 3, "raman_active": false, "kinetic_energy": "K 65%, Ga 34%"}, {"frequency_cm-1": 110, "symmetry": "Ag", "relative_intensity": null, "raman_active": true, "kinetic_energy": "K 97%"}, {"frequency_cm-1": 111, "symmetry": "B3g", "relative_intensity": null, "raman_active": true, "kinetic_energy": "K 97%"}, {"frequency_cm-1": 148, "symmetry": "B1g", "relative_intensity": null, "raman_active": true, "kinetic_energy": "Ga 69%, K 24%", "motion": "shifts GaH₂ groups"}, {"frequency_cm-1": 195, "symmetry": "Ag", "relative_intensity": null, "raman_active": true, "kinetic_energy": "Ga 96%", "motion": "shifts GaH₂ groups"}, {"frequency_cm-1": 236, "symmetry": "B3g", "relative_intensity": null, "raman_active": true, "kinetic_energy": "Ga 97%", "motion": "shifts GaH₂ groups"}, {"frequency_cm-1": 309, "symmetry": "B3u (∥ a)", "relative_intensity": 5, "raman_active": false, "kinetic_energy": "H 94%", "motion": "turns GaH₂ groups"}, {"frequency_cm-1": 395, "symmetry": "B1g", "relative_intensity": null, "raman_active": true, "kinetic_energy": "H 91%", "motion": "turns GaH₂ groups"}, {"frequency_cm-1": 597, "symmetry": "Au", "relative_intensity": null, "raman_active": false, "kinetic_energy": "H 100%", "motion": "turns GaH₂ groups"}, {"frequency_cm-1": 600, "symmetry": "B1u (∥ c)", "relative_intensity": 55, "raman_active": false, "kinetic_energy": "H 98%", "motion": "turns GaH₂ groups"}, {"frequency_cm-1": 765, "symmetry": "B2g", "relative_intensity": null, "raman_active": true, "kinetic_energy": "H 100%", "motion": "turns GaH₂ groups"}, {"frequency_cm-1": 771, "symmetry": "B3g", "relative_intensity": null, "raman_active": true, "kinetic_energy": "H 99%", "motion": "turns GaH₂ groups"}, {"frequency_cm-1": 793, "symmetry": "B2u (∥ b)", "relative_intensity": 34, "raman_active": false, "kinetic_energy": "H 98%", "motion": "bends GaH₂ groups"}, {"frequency_cm-1": 816, "symmetry": "Ag", "relative_intensity": null, "raman_active": true, "kinetic_energy": "H 99%", "motion": "bends GaH₂ groups"}, {"frequency_cm-1": 1540, "symmetry": "B3u (∥ a)", "relative_intensity": 100, "raman_active": false, "kinetic_energy": "H 98%", "motion": "stretches Ga–H antisymmetrically"}, {"frequency_cm-1": 1583, "symmetry": "B1g", "relative_intensity": null, "raman_active": true, "kinetic_energy": "H 99%", "motion": "stretches Ga–H antisymmetrically"}, {"frequency_cm-1": 1587, "symmetry": "B2u (∥ b)", "relative_intensity": 66, "raman_active": false, "kinetic_energy": "H 99%", "motion": "stretches Ga–H symmetrically"}, {"frequency_cm-1": 1650, "symmetry": "Ag", "relative_intensity": null, "raman_active": true, "kinetic_energy": "H 99%", "motion": "stretches Ga–H symmetrically"}]}, "structure": {"cell": {"a": 5.39, "b": 11.803, "c": 4.522}, "sites": [["K", "4c", 0, 0.1478, 0.25], ["Ga", "4c", 0, 0.4511, 0.25], ["H", "8g", 0.2291, 0.3599, 0.25]], "relaxed_in": "r²SCAN", "starting_structure": "a calculated one from the Materials Cloud three-dimensional crystals database, as copied in the data set Massive Atomic Diversity"}, "ground_state": {"method": "r²SCAN", "program": "dft", "energy_above_hull_meV_per_atom": 0, "magnetic_order": "none"}, "notes_on_the_results": {"notes": ["The Born charges, as means over directions and each element's atoms, are 1.11 for K, 0.42 for Ga and −0.77 for H. A line's dipole needn't follow from the mean Born charges, since their principal values run from −1.21 to −0.43 for H."]}, "run_times": {"this_property": ["r²SCAN DFPT Γ-point phonons, permittivity and Born charges with their ground state (8 atoms, 160 k-points, further k-points of its own for the field's response): 39 s on 16 vCPUs (Intel Xeon)."]}}